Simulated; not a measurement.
{"formula": "TlBaTeBr", "space_group": "R-3m", "property": "spin–orbit splittings at the band edges", "method": {"name": "r²SCAN with spin–orbit coupling", "program": "dft", "known_error": "In our tests on 11 semiconductors with no atom heavier than tellurium, r²SCAN's split-off energies were typically 5% under the measured ones (in Carrier and Wei, arXiv:cond-mat/0403409), while its gaps are usually too narrow, and its spin splittings have had only one test against measurement (Sakano et al., arXiv:1205.3005)."}, "notes": ["The bands, and so the gap, were made self-consistent with spin–orbit coupling, with no atom moved.", "The crystal has an inversion, which with time reversal keeps every level twofold, so no band's spins are split.", "The ground state's gap with the coupling is from another run, whose band edges were sought in another way.", "Coordinates of k are in the reciprocal axes of the conventional cell.", "The remaining notes are on the crystal's structure and ground state.", "Without spin–orbit coupling, the gap in r²SCAN+rVV10 of a halide of Tl or Pb is typically about 10% too narrow.", "With spin–orbit coupling a gap in r²SCAN+rVV10 is usually too narrow, so it needn't be nearer the real one than the gap without."], "structure": {"cell": {"a": 5.032, "c": 43.549}, "sites": [["Tl", "6c", 0, 0, 0.1944], ["Ba", "6c", 0, 0, 0.3893], ["Te", "6c", 0, 0, 0.1017], ["Br", "6c", 0, 0, 0.3081]], "relaxed_in": "r²SCAN+rVV10", "starting_structure": "a calculated one from the Alexandria database"}, "values": {"r²SCAN_gap_without_the_coupling_eV": 2.05, "r²SCAN_gap_with_the_coupling_eV": 1.73, "valence_top_at": "near k = (0.04, 0.05, 1.49)", "conduction_bottom_at": "Γ", "valence_spin_splitting_meV": 0, "valence_spin_splitting_coefficient_α_eV_Å": 0, "conduction_spin_splitting_meV": 0, "conduction_spin_splitting_coefficient_α_eV_Å": 0}, "ground_state": {"method": "r²SCAN+rVV10", "program": "dft", "energy_above_hull_meV_per_atom": 70, "magnetic_order": "none"}, "notes_on_the_results": {"notes": ["Without the coupling, neither edge is a threefold level that lies clear of the other bands, so no split-off energy is given."]}, "run_times": {"this_property": ["r²SCAN single point, 2 runs (8 atoms): 8 s (49 k-points) and 12 s (128 k-points) on 4 vCPUs (Intel Xeon).", "r²SCAN single point with band energies, 3 runs (8 atoms, 49 k-points): from 12 s (bands at 19 k-points) to 22 s (bands at 52 k-points) on 4 vCPUs (Intel Xeon), summing to 51 s.", "r²SCAN+SOC single point with band energies (8 atoms, 49 k-points, with a search for the band edges over many further k-points): 13 s on 16 vCPUs (Intel Xeon).", "Together these used 8.2 vCPU-minutes."]}}